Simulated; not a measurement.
{"formula": "Rh2PdAl3", "space_group": "P4/mmm", "property": "orbital make-up of the electronic states", "method": {"name": "r²SCAN, with Löwdin's projections of the states", "program": "our DFT code", "known_error": "In our tests on 61 crystals, our DFT code and VASP agreed within 0.05 eV on a centre and 1 point on a share nine times in ten, but another choice of orbitals often changes a share by 10 to 60% of itself, and typically moves a centre by 0.1 eV, or by 0.3 for an early metal's d and 0.7 for a metal's p."}, "notes": ["Our DFT code projects the states on free atoms' orbitals, made orthogonal by Löwdin's method, and our own script averages over energy, so counts and shares are approximate.", "A shell's centre is the mean energy of the middle 80% of its filled states, over all its element's atoms, and its marks are the means around their 10% and 90% points. Its count includes its share of the bonds, so a formally empty shell has one too.", "Energies are from the Fermi level, and states are counted down to −12 eV, or −17 for Al 3p. A shell may have gaps between its marks, so its centre is a mean and needn't be a level. Weight in a distant band can pull a mark far out, and the centre too.", "Densities of states are of both spins, and are converged to about 5%, except beside narrow peaks and in dips. Those at the Fermi level are averaged over about 0.1 eV, so beside a steep edge they take in its tail.", "The rest of the states lies in shells that aren't named, such as most elements' outer s, or in no orbital, as between the atoms. Most metals' empty p shells aren't projected on, so their neighbours' counts and shares take in part of that weight."], "values": {"filled_shells": {"Rh 4d": {"electrons_per_atom": 8.5, "centre_eV": -3.43, "lower_mark_eV": -5.8, "upper_mark_eV": -1.7}, "Pd 4d": {"electrons_per_atom": 9.4, "centre_eV": -4.2, "lower_mark_eV": -6.2, "upper_mark_eV": -2.4}, "Al 3p": {"electrons_per_atom": 2.1, "centre_eV": -4.64, "lower_mark_eV": -8.1, "upper_mark_eV": -1.3}}, "states_at_the_fermi_level_per_eV_per_atom": 0.31, "mean_states_per_eV_per_atom_in_ranges_from_the_fermi_level": {"−1.5 to 0 eV": 0.26, "−0.3 to 0 eV": 0.27, "0 to 0.3 eV": 0.33, "0 to 1.5 eV": 0.35}, "shares_at_the_fermi_level_percent": {"Rh 4d": 39, "Al 3p": 35, "Pd 4d": 14, "the rest": 13}, "states_at_the_fermi_level_per_eV_per_atom_of_its_element": {"Rh 4d": 0.36, "Pd 4d": 0.25, "Al 3p": 0.21}}, "structure": {"cell": {"a": 2.939, "c": 9.429}, "sites": [["Rh", "2g", 0, 0, 0.3372], ["Pd", "1a", 0, 0, 0], ["Al", "1d", 0.5, 0.5, 0.5], ["Al", "2h", 0.5, 0.5, 0.1751]], "relaxed_in": "r²SCAN", "starting_structure": "a calculated one from the Alexandria database"}, "ground_state": {"method": "r²SCAN", "program": "our DFT code", "energy_above_hull_meV_per_atom": 31, "magnetic_order": "none"}, "notes_on_the_results": {"notes": ["Within 1.5 eV of the Fermi level the density of states, per eV and atom and averaged over about 0.1 eV, is highest (0.49) at +0.65 eV. Within 1.5 eV of the Fermi level it is lowest (0.19) at −1.00 eV."]}, "run_times": {"this_property": ["Our DFT code, r²SCAN single point with density of states (6 atoms, 576 k-points, 3,388-point k-mesh for the density of states): 25 s on 4 vCPUs (AMD EPYC)."]}}